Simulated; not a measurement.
{"formula": "SrMgN", "space_group": "Cmcm", "property": "optical response and colour of a metal", "method": {"name": "r²SCAN+rVV10", "program": "dft", "known_error": "In our tests on 21 metals, its reflectance near 633 nm missed the measured one by 4 percentage points in the median, but by 19 to 28 in copper, TiN and AuAl₂, and in an earlier test by 38 in VN."}, "notes": ["The spectrum is that of independent particles, without local fields or spin–orbit coupling. The free electrons' damping isn't calculated, but taken as 0.1 eV. The transitions between bands are smeared by 0.1 eV, and their lifetimes, which would smooth peaks and dips, are left out.", "A reflectance is a flat surface's at normal incidence, and the colour is that of its mirror reflection in daylight. They and ε are means over polarisations. The film is free-standing and has that mean ε, and the sunlight is AM1.5G. The sphere is far smaller than the wavelength, and a value for a range is a mean over photon energy. The dip is the lowest clear local minimum from 390 to 750 nm, and its place is only rough.", "Local fields would change ε most for light polarised perpendicular to its layers.", "The lowest plasmon is taken as the first energy at which ε₁ rises through zero with an ε₂ under 2, or under 5 if that zero is sharp. The strongest peak of energy loss can lie far higher."], "values": {"unscreened_plasma_energy_of_free_electrons_eV": 3.03, "least_unscreened_plasma_energy_over_polarisations_eV": 0.82, "polarisation_of_plasmon_and_onset": "along c", "lowest_plasmon_eV": 1.69, "interband_onset_eV": 1.34, "width_of_clear_window_above_plasmon_eV": 0.41, "reflectance_percent": {"450 nm": 16, "550 nm": 14, "633 nm": 3, "650 nm": 4}, "permittivity_at_633_nm": {"ε1": 1.7, "ε2": 0.56}, "dip_in_reflectance": {"wavelength_nm": 640, "reflectance_percent": 3}, "interband_ε2": {"0.5 eV": 2.2, "0.75 eV": 1.2, "1 eV": 2.9, "1.25 eV": 9.4, "1.5 eV": 5.5, "2 eV": 0.52, "3 eV": 2.9, "5 eV": 3.7}, "colour_CIELAB": {"L*": 43, "a*": -17, "b*": -8, "C*": 19}, "sunlight_absorbed_by_an_opaque_piece_percent": 60, "daylight_through_a_10_nm_film_percent": 80, "width_of_hyperbolic_range_eV": 0.85, "absorption_of_a_small_sphere_in_water_um2_per_um3": {"400 to 700 nm": 13, "700 to 1350 nm": 30}, "mean_interband_ε2_from_800_to_2500_nm": 4.6}, "structure": {"cell": {"a": 3.532, "b": 18.542, "c": 4.091}, "sites": [["Sr", "4c", 0, 0.1011, 0.25], ["Mg", "4c", 0, 0.2682, 0.25], ["N", "4c", 0, 0.6982, 0.25]], "relaxed_in": "r²SCAN+rVV10", "starting_structure": "a calculated one from the Alexandria database"}, "ground_state": {"method": "r²SCAN+rVV10", "program": "dft", "energy_above_hull_meV_per_atom": 22, "magnetic_order": "none"}, "notes_on_the_results": {"notes": ["The free electrons' plasma energy is 3.03 eV (3.4 along a, 0.8 along b and 3.9 along c). The plasmon is given for light polarised along c, where the crystal conducts best. With the transitions between bands, the lowest plasmon lies at 1.69 eV, where that polarisation's ε₁ rises through zero and ε₂, with the free electrons' part, is 0.60. By axis, the lowest plasmons are: 1.69 eV along a, 1.89 eV (a zero at 0.22 eV is too damped) along b and 1.69 eV along c.", "Up to 8 eV, the mean ε₂ of the transitions between bands has 5 peaks, of which the lowest in energy and the most prominent are 2.4 at 0.4 eV, 10 at 1.3 eV, 3.6 at 2.6 eV and 4.8 at 4.6 eV. For light polarised along c, the ε₂ of the transitions between bands first reaches 1 at 1.34 eV. It stays under 1 from the plasmon up to 2.10 eV, which is a clear window of 0.41 eV.", "At 633 nm, depending on the polarisation, it reflects 3% along a, 1% along b and 5% along c, a contrast of 4 points.", "Between 0.5 and 5 eV, a small sphere of it in water absorbs with its most prominent peak at 1.74 eV, where its cross-section for each volume is 88 μm² per μm³ and ε is −3.6 + 0.75i for the polarisation that absorbs most. The sphere's plasmon needs ε₁ near −3.5 and a small ε₂.", "From 0.3 eV, the lowest energy that is looked at, to 1.15 eV the crystal is hyperbolic: ε₁ is negative for one polarisation and positive for another, and in both larger in size than ε₂. The loss matters least at 0.88 eV, where ε is −12 + 3.7i along a, 18 + 1.2i along b and −14 + 2.3i along c. Its upper end is set by the positive ε₁, and just beyond it ε is 19 + 20i along b."]}, "run_times": {"this_property": ["r²SCAN+rVV10 single point with independent-particle optics (6 atoms, 432 k-points, 75 bands, k·p interpolation between the k-points): 48 s on 4 vCPUs (AMD EPYC)."]}}